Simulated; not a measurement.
{"formula": "Na2Ce2Br7", "space_group": "Imm2", "property": "magnetic ground state among collinear orders", "method": {"name": "r²SCAN+U (U = 1 eV on Ce)", "program": "dft", "known_error": "On oxides and halides of Ce and uranium we have tested it on only two measured magnets, which are too few to give its error."}, "notes": ["The moments are spins alone, and a site's is that within a sphere whose radius is about 0.4 of its atom's shortest bond.", "A label such as Ce1 counts that element's sites, in the structure's order.", "In our tests on UO₂, CeO₂ and CeF₃, the gap in r²SCAN+U was about 1 to 3 eV too narrow (against the measured gaps in Chen and Kaltsoyannis, J. Phys. Chem. C 126, 11426, 2022; Lukens et al., Chemical Science, 2023; and Itoh et al., Journal of Luminescence, 2009)."], "caution": "Some of these results are doubtful; see the notes after them.", "structure": {"cell": {"a": 4.333, "b": 15.957, "c": 9.371}, "sites": [["Na", "4d", 0, 0.2345, 0], ["Ce", "2a", 0, 0, 0.2634], ["Ce", "2b", 0, 0.5, 0.1969], ["Br", "2a", 0, 0, 0.927], ["Br", "4d", 0, 0.1077, 0.529], ["Br", "4d", 0, 0.3169, 0.3052], ["Br", "4d", 0, 0.3747, 0.6994]], "relaxed_in": "r²SCAN+U (U = 1 eV on Ce)", "starting_structure": "a calculated one from the Alexandria database"}, "values": {"magnetic_order": "ferromagnetic", "kind_of_order_is_decided_in_this_method": false, "net_moment_μB_per_formula_unit": 3.0, "magnetisation_T": 0.11, "site_moments_μB": {"Ce1": 1.26, "Ce2": 1.31}, "list_of_orders": [{"order": "parallel spins with another filling of the orbitals", "energy_meV_per_magnetic_atom": -65}, {"order": "spins opposed in none of the Ce1–Ce1 pairs at 4.33 Å, none of the Ce1–Ce2 pairs at 5.72 Å, none at 5.74 Å and all at 8.00 Å", "energy_meV_per_magnetic_atom": -63}, {"order": "spins opposed in none of the Ce1–Ce1 pairs at 4.33 Å, all of the Ce1–Ce2 pairs at 5.72 Å, all at 5.74 Å and half at 8.00 Å", "energy_meV_per_magnetic_atom": -60}, {"order": "spins opposed in all of the Ce1–Ce1 pairs at 4.33 Å, none of the Ce1–Ce2 pairs at 5.72 Å, all at 5.74 Å and none at 8.00 Å", "energy_meV_per_magnetic_atom": -25}, {"order": "parallel spins", "energy_meV_per_magnetic_atom": 0}]}, "ground_state": {"method": "r²SCAN+U", "program": "dft", "energy_above_hull_meV_per_atom": 43}, "notes_on_the_results": {"notes": ["By their coarse meshes of k-points, the list's energies can be several meV off.", "The magnetic order is undecided, since the lowest states are too close to rank with confidence. One of them has opposed spins and no net moment, and the values are for another.", "This is the lowest state found from 13 collinear starts. The list's distances and energies, per Ce, are from rougher runs with fewer k-points, on the structure relaxed from parallel spins. With the two compared states relaxed and with the full k-points, the best other state lies 0.1 meV per Ce higher. The list leaves out further states, from −25 up.", "The rougher runs and the final ones disagree by far more than their k-points explain, so they probably reached different fillings of the orbitals. So the differences from parallel spins in the list aren't couplings of the spins, and the order is in doubt.", "An order of the f orbitals shifts atoms by up to 0.03 Å, which is averaged out in the structure that is given. Before that averaging, Ce2 has 8 Br at 3.04 to 3.21 Å.", "The electrons with a U may settle in several states, and this is the lowest that a search found in this cell. The orbitals with a U have less symmetry than the starting structure, and the atoms were free to follow. The moment on Ce is the spin alone, without the orbital moment, which opposes the spin and is usually larger. A run that starts from free atoms' orbitals, with high parallel spins, ends instead in a metal. That lies 12 meV per atom above the lowest state that a search of the orbitals finds, with both on a starting guess that a learned potential had relaxed and DFT hadn't."]}}